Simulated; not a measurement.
{"formula": "PuP2IO8", "space_group": "C2/m", "property": "band gap", "method": {"name": "HSE06, without phonons or spin–orbit coupling", "program": "dft", "known_error": "We have no test on such magnets, and in our tests on four magnetic dioxides of actinides HSE06 missed the measured gap by 0.3 eV on average."}, "notes": ["Whether the gap is direct is judged in the zone of the magnetic cell, which is twice as large as the crystal's primitive cell and folds its bands.", "HSE06 with spin–orbit coupling isn't set up here for magnets.", "Spin–orbit coupling, which is left out, splits a partly filled f shell, and may change this gap markedly.", "The remaining notes are on the crystal's structure and ground state.", "A partly filled 5f shell has several states in r²SCAN, and a calculation can end in one that is up to 0.1 eV per atom above the lowest, with another gap and another ranking of the magnetic orders.", "r²SCAN puts the filled 5f levels of plutonium too high and the empty ones too low, so the real gap may be much wider than r²SCAN's, as it was by 1.5 to 2 eV in our tests of three dioxides.", "The ground state's two gaps alone don't show whether spin–orbit coupling has inverted the bands.", "r²SCAN can choose the wrong magnetic order, or give one to a crystal that really has none."], "caution": "The crystal's structure or ground state is in some doubt; see the notes after the results.", "values": {"band_gap_eV": 1.56, "gap_type": "indirect", "least_direct_gap_eV": 1.59, "band_gap_with_spin_orbit_eV": null}, "structure": {"cell": {"a": 9.515, "b": 5.787, "c": 8.702, "beta": 106.28}, "sites": [["Pu", "2a", 0, 0, 0], ["P", "4i", 0.3003, 0, 0.8004], ["I", "2c", 0, 0, 0.5], ["O", "4i", 0.1855, 0, 0.8926], ["O", "4i", 0.2236, 0, 0.6143], ["O", "8j", 0.1064, 0.2818, 0.166]], "relaxed_in": "r²SCAN", "starting_structure": "a calculated one from the Alexandria database"}, "ground_state": {"method": "r²SCAN", "program": "dft", "energy_above_hull_meV_per_atom": 65, "band_gap_eV": 0.35, "band_gap_with_spin_orbit_eV": 0.08, "magnetic_order": "antiferromagnetic"}, "notes_on_the_results": {"notes": ["The remaining notes are on the crystal's structure and ground state.", "The ground state's moments on plutonium are the spins alone, without the orbital moments that spin–orbit coupling brings. The real moments on plutonium, and their order, may be quite different, or they may vanish."]}, "run_times": {"this_property": ["HSE06 single point with band energies, 2 runs (24 atoms, 16 k-points, bands at 6 k-points, spin-polarised): 26 to 29 min each on 16 vCPUs (Intel Xeon).", "PBEsol+U single point, 2 runs (24 atoms, 6 k-points, spin-polarised): 52 s to 2.7 min each on 4 vCPUs (Intel Xeon).", "PBEsol+U search for the lowest filling of the orbitals (24 atoms, 6 k-points, spin-polarised, light settings): 86 s on 4 vCPUs (Intel Xeon).", "HSE06 single point with band energies, with its SCF unconverged (24 atoms, 16 k-points, bands at 6 k-points, spin-polarised): 3.1 min on 16 vCPUs (Intel Xeon).", "Together these used 16 vCPU-hours."]}}